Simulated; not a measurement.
{"step": "CH2OH* → HCHO* + H*", "face": "ScSi(010)", "about": "Part of a network of reactions for the thermal atomic layer deposition of ScSi on itself. The slab was cut from the crystal at rev-vdW-DF2's lattice (a = 3.975, b = 9.870, c = 3.658 Å), and is 7.6 Å thick, with its lowest 50% of atoms held and Sc and Si outermost. In rev-vdW-DF2 it had the lowest surface energy of 26 endings of 9 low-index faces that aren't polar, each in its smallest cell, at chemical potentials midway between those of the film's equilibria with its two neighbouring solids. In rev-vdW-DF2's tests of this slab with Cl, CO and an adatom, a finer k-mesh than the energies' moved an energy of adsorption by up to 0.01 eV (0.6%), a wider cell (where the site was the same) by 0.007 eV (0.3%), and more held layers by 0.02 eV (1.1%), where the percentages are of those energies' mean size. Its low work function can bring the program's warning of density in the vacuum, but 7.5 Å more vacuum moved the energies of HN(CH₃)₂, CH₃ and Br by at most 0.001 eV (0.1% of their binding).", "method": "Plane-wave PAW DFT in our DFT code. rev-vdW-DF2 made the structures and vibrations, from starts that learned potentials proposed, and r²SCAN+rVV10, optB88-vdW and RPBE are single points on those structures. optB88-vdW is close kin to rev-vdW-DF2, so their agreement shows little, and RPBE has no dispersion, so it binds large fragments too weakly. A star marks what is adsorbed. Each fragment is alone in its cell on a clean face, where a film that grows is crowded and rough. Energies are electronic, with no zero-point energy unless they say so. The slab is Sc32Si32, with its lowest 32 atoms held, in a cell of 1.16 nm² by 25 Å, with a dipole correction. Its k-mesh is 2×2 shifted for structures and 3×3 for energies, which are extrapolated from a Gaussian smearing of 0.2 eV. Each energy had a search for lower electronic states. rev-vdW-DF2's also tested for a magnet, and the other methods have spin only where it found one. Wavenumbers are with the slab held still, so by the reduced mass the stretch of a bond to one of its atoms is too low, by up to about half where that atom is much the lighter. Reactants and products are each at their lowest found, and apart, from runs that aren't among those timed here. Atoms count as bonded within 1.22 times the sum of their covalent radii plus 0.1 Å, and hollows of different stacking aren't told apart.", "search": "The learned potential PET-MAD began 18 scans and 40 guesses with the bonds half made, and refined the lowest, which it also tried at 24 other places. Another learned potential climbed from 32 copies of the lowest tops. DFT tried 3 of the lowest paths, and a lower one may exist. Moves between sites and conformers are taken to be faster than the step. One calculator jumped between all these structures, which is the likely cause of any warning on its trajectory's energy.", "known_errors": ["Against 15 barriers of small molecules on Ru, Rh, Ir and NiAl, derived from measurements (three are those of functionals that match molecular beams, one of them RPBE), the mean absolute error was 0.41 eV (46% of the mean size) in rev-vdW-DF2, 0.50 (55%) in r²SCAN+rVV10, 0.35 (39%) in optB88-vdW and 0.16 (18%) in RPBE. On average rev-vdW-DF2 put the 7 from the gas 0.56 eV (77%) too low, the 5 splittings on the surface 0.29 eV (31%) too low and the 3 recombinations 0.28 eV (22%) too high. In rev-vdW-DF2, 29 differences between them of over 0.2 eV (0.87 on average) were 58% off, and 86% had the right sign. So rev-vdW-DF2 missed our pass mark (0.2 eV and 25%, with differences under 50% off and 85% right in sign). RPBE met it. Trends between faces are barely tested. No measured case had a halogen, a precursor or a large ligand, or was on Mo or a silicide.", "A random 162 steps were searched again on PET-MAD alone, about three times as hard and from another seed. In rev-vdW-DF2 its top was over 0.1 eV lower (about 14% of a typical barrier) in 24, and that much higher in 11. Only 10 of the lower ones were converged saddles that lead to the products, and those were at most 0.5 eV lower.", "As a test of the program alone, VASP made r²SCAN+rVV10 single points on the same structures for 1099 steps of smaller fragments without spin. Its barriers differed from our DFT code's by a mean 0.004 eV (0.6% of their mean size), and by at most 0.03."], "outcome": "The top is a saddle that was converged on DFT's forces, with a negative curvature along its mode. DFT relaxations from its two sides gave the structures before and after it. Those could stop at 0.05 eV/Å, so either may be a shelf and no true minimum.", "top_above_the_reactants_eV": {"rev-vdW-DF2": 0.66, "r²SCAN+rVV10": 0.77, "optB88-vdW": 0.72, "RPBE": 0.76, "range": "0.11 eV, 15% of their mean size (0.11 eV without RPBE)"}, "reaction_energy_eV": {"rev-vdW-DF2": -0.77, "r²SCAN+rVV10": -0.74, "optB88-vdW": -0.82, "RPBE": -0.74, "range": "0.08 eV, 10% of their mean size (0.08 eV without RPBE)", "signs": "agree"}, "rates": {"about": "By transition-state theory, at kT/h over the highest in free energy of the top and the two sides, with no tunnelling, diffusion or count of equivalent paths. Where two fragments meet, a constant is per site, and is to be multiplied by both coverages. The adsorbate's atoms vibrate harmonically on a rigid slab, with imaginary modes and those under 50 cm⁻¹ raised to that, which understates the entropy of what is loosely bound.", "°C": [200, 300, 400], "forward": {"rev-vdW-DF2_zero_point_change_to_the_top_eV": -0.18, "rev-vdW-DF2_prefactor_over_the_top_at_300_°C_per_s": "1.5e+12", "log10_rate_constant_per_s": {"rev-vdW-DF2": [7.1, 8.0, 8.6], "r²SCAN+rVV10": [5.9, 7.0, 7.8], "optB88-vdW": [6.4, 7.5, 8.2], "RPBE": [6.0, 7.1, 7.9], "range": [1.2, 1.0, 0.8], "range_without_RPBE": [1.2, 1.0, 0.8]}}, "backward": {"rev-vdW-DF2_zero_point_change_to_the_top_eV": -0.02, "rev-vdW-DF2_prefactor_over_the_top_at_300_°C_per_s": "7.0e+12", "log10_rate_constant_per_s": {"rev-vdW-DF2": [-2.2, 0.4, 2.3], "r²SCAN+rVV10": [-3.2, -0.3, 1.7], "optB88-vdW": [-3.4, -0.5, 1.5], "RPBE": [-3.0, -0.2, 1.8], "range": [1.2, 0.9, 0.8], "range_without_RPBE": [1.2, 0.9, 0.8]}}}, "in_rev-vdW-DF2": {"apart": {"CH2OH*": "C to 1 Sc; O to 1 Sc", "HCHO*": "C to 2 Sc; O to 1 Sc", "H*": "H to 2 Sc"}, "along_the_path": {"before": {"eV_against_the_top_on_the_structures_mesh": -0.66, "parting_O4–H5_Å": 0.97, "bonded": "C to 1 Sc; O to 1 Sc"}, "top": {"eV_against_the_top_on_the_structures_mesh": 0.0, "parting_O4–H5_Å": 1.4, "bonded": "C to 2 Sc; O to 1 Sc; H to 1 Sc"}, "after": {"eV_against_the_top_on_the_structures_mesh": -0.96, "parting_O4–H5_Å": 2.82, "bonded": "C to 2 Sc; O to 1 Sc; H to 2 Sc and 1 Si"}}, "at_the_top": {"bonds_to_the_slab_Å": {"C1–Sc(s)": [2.36, 2.44], "O4–Sc(s)": [2.09], "H5–Sc(s)": [2.08]}, "own_bonds_Å": {"C1–H2": 1.13, "C1–H3": 1.11, "C1–O4": 1.42}, "bader_charge_e": -1.12, "bader_charges_e": {"C1": 0.01, "H2": -0.06, "H3": -0.01, "O4": -1.02, "H5": -0.04}, "work_function_eV": {"clean": 2.93, "with_it": 3.31}, "d_band_centre_of_the_bonded_atoms_when_clean_eV": 1.38, "largest_move_of_a_slab_atom_Å": 0.33, "wavenumbers_cm-1": "1210i 154 176 234 321 382 465 831 933 1064 1127 1157 1370 2672 2914", "structure_Å": "C1 0.00 0.00 1.92; H2 1.09 0.11 2.21; H3 -0.60 0.64 2.59; O4 -0.41 -1.35 2.08; H5 0.37 -1.92 1.08; Sc(s) 0.83 1.29 0.13; Sc(s) -1.35 -1.13 0.23"}}, "run_times": ["a search for a fragment's poses with the learned potential PET-MAD (69 atoms): 145 s on 16 vCPUs (Intel Xeon).", "a search for a step's saddles with the learned potential PET-MAD (69 atoms): 544 s on 16 vCPUs (Intel Xeon).", "rev-vdW-DF2 search for a saddle and its ends in our DFT code, with the learned potential PET-MAD choosing the steps (69 atoms): 844 s on 16 vCPUs (Intel Xeon).", "rev-vdW-DF2 relaxation of a slab in our DFT code (64 atoms): 66 s on 16 vCPUs (Intel Xeon).", "rev-vdW-DF2 single point on a slab in our DFT code, with a search for lower electronic states, 3 runs (64 to 69 atoms): 26 to 722 s each on 16 vCPUs (AMD EPYC, Intel Xeon).", "r²SCAN+rVV10 single point on a slab in our DFT code, with a search for lower electronic states, 2 runs (64 to 69 atoms): 99 to 128 s each on 16 vCPUs (AMD EPYC).", "optB88-vdW single point on a slab in our DFT code, with a search for lower electronic states, 2 runs (64 to 69 atoms): 34 to 48 s each on 16 vCPUs (AMD EPYC).", "RPBE single point on a slab in our DFT code, with a search for lower electronic states, 2 runs (64 to 69 atoms): 44 to 48 s each on 16 vCPUs (AMD EPYC, Intel Xeon).", "searches for saddles and their ends with a learned potential, and not DFT (69 atoms): 24 s on one shared H100.", "rev-vdW-DF2 force constants of an adsorbate by finite differences in our DFT code (69 atoms): 457 s on 16 vCPUs (AMD EPYC)."]}